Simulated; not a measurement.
{"formula": "YScTe2", "space_group": "P-3m1", "property": "orbital make-up of the electronic states", "method": {"name": "r²SCAN+rVV10, with Löwdin's projections of the states", "program": "our DFT code", "known_error": "In our tests on 61 crystals, our DFT code and VASP agreed within 0.05 eV on a centre and 1 point on a share nine times in ten, but another choice of orbitals often changes a share by 10 to 60% of itself, and typically moves a centre by 0.1 eV, or by 0.3 for an early metal's d and 0.7 for a metal's p."}, "notes": ["Our DFT code projects the states on free atoms' orbitals, made orthogonal by Löwdin's method, and our own script averages over energy, so counts and shares are approximate.", "A shell's centre is the mean energy of the middle 80% of its filled states, over all its element's atoms, and its marks are the means around their 10% and 90% points. Its count includes its share of the bonds, so a formally empty shell has one too.", "Energies are from the Fermi level, and states are counted down to −17 eV. A shell may have gaps between its marks, so its centre is a mean and needn't be a level. Weight in a distant band can pull a mark far out, and the centre too.", "Densities of states are of both spins, and are converged to about 5%, except beside narrow peaks and in dips. Those at the Fermi level are averaged over about 0.1 eV, so beside a steep edge they take in its tail.", "The rest of the states lies in shells that aren't named, such as most elements' outer s, or in no orbital, as between the atoms. Most metals' empty p shells aren't projected on, so their neighbours' counts and shares take in part of that weight.", "The d shells of Y and Sc are wide enough to take in part of the neighbours' states, so their weight in the filled states and at the Fermi level can be too high.", "These states are calculated without spin–orbit coupling, which would split Te 5p."], "values": {"filled_shells": {"Y 4d": {"electrons_per_atom": 2.3, "centre_eV": null, "lower_mark_eV": null, "upper_mark_eV": -0.3}, "Sc 3d": {"electrons_per_atom": 2.0, "centre_eV": -2.61, "lower_mark_eV": -7.2, "upper_mark_eV": -0.2}, "Te 5s": {"electrons_per_atom": 1.7, "centre_eV": -12.75, "lower_mark_eV": -13.2, "upper_mark_eV": -12.3}, "Te 5p": {"electrons_per_atom": 4.6, "centre_eV": -4.44, "lower_mark_eV": -5.8, "upper_mark_eV": -3.3}}, "states_at_the_fermi_level_per_eV_per_atom": 0.64, "mean_states_per_eV_per_atom_in_ranges_from_the_fermi_level": {"−1.5 to 0 eV": 0.33, "−0.3 to 0 eV": 0.55, "0 to 0.3 eV": 0.79, "0 to 1.5 eV": 1.19}, "shares_at_the_fermi_level_percent": {"Sc 3d": 51, "Y 4d": 34, "Te 5p": 3, "the rest": 11}, "states_at_the_fermi_level_per_eV_per_atom_of_its_element": {"Y 4d": 0.89, "Sc 3d": 1.31, "Te 5s": 0.004, "Te 5p": 0.043}}, "structure": {"cell": {"a": 4.188, "c": 7.193}, "sites": [["Y", "1a", 0, 0, 0], ["Sc", "1b", 0, 0, 0.5], ["Te", "2d", "1/3", "2/3", 0.2647]], "relaxed_in": "r²SCAN+rVV10", "starting_structure": "a calculated one from the Open Quantum Materials Database"}, "ground_state": {"method": "r²SCAN+rVV10", "program": "our DFT code", "energy_above_hull_meV_per_atom": 13, "magnetic_order": "none"}, "notes_on_the_results": {"notes": ["Part of Y 4d lies far down, among the s bands, which pull its lower mark down to −9.1 eV, and can pull its centre too, which comes out at −3.08 eV, so neither is given as a value.", "Within 1.5 eV of the Fermi level the density of states, per eV and atom and averaged over about 0.1 eV, is highest (1.75) at +1.30 eV. Unaveraged, it is under 0.002, as in a gap or a very light band, from about −2.08 to −1.38 eV."]}, "run_times": {"this_property": ["Our DFT code, r²SCAN+rVV10 single point with density of states (4 atoms, 500 k-points, 2,916-point k-mesh for the density of states): 9 s on 16 vCPUs (AMD EPYC)."]}}